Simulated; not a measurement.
{"formula": "Ba4GeAs4", "space_group": "P4_2/nmc", "property": "effective masses", "method": {"name": "r²SCAN+rVV10 without spin–orbit coupling or phonons, as the bare bands' conductivity masses, averaged over each edge's carriers at 300 K", "program": "The DFT code and BoltzTraP2 26.3.1"}, "notes": ["A carrier's mass is the harmonic mean over directions.", "The distance to the next band is the least at one k-point, among the states within 0.1 eV of the edge.", "Spin–orbit coupling splits a degenerate valence top, and can make the holes' density-of-states mass lighter.", "Coordinates of k are in the reciprocal axes of the conventional cell."], "caution": "Some of these results are doubtful; see the notes after them.", "structure": {"origin_choice": 2, "cell": {"a": 9.39, "c": 6.825}, "sites": [["Ba", "8g", 0.25, 0.0174, 0.5637], ["Ge", "2a", 0.75, 0.25, 0.75], ["As", "8g", 0.25, 0.5277, 0.0512]], "relaxed_in": "r²SCAN+rVV10", "starting_structure": "a calculated one from the Alexandria database"}, "values": {"electron_mass_mₑ": 0.63, "electron_masses_by_direction_mₑ": {"in the ab plane": 0.53, "along c": 1.0}, "electron_density_of_states_mass_mₑ": 0.95, "effective_density_of_conduction_states_at_300_K_per_cm3": 2.3e+19, "conduction_bottom_at": "near k = (0, 0, 0.2)", "distance_to_the_next_conduction_band_eV": 0.32, "hole_mass_mₑ": 0.87, "hole_masses_by_direction_mₑ": {"in the ab plane": 0.64, "along c": 2.8}, "hole_density_of_states_mass_mₑ": 1.5, "effective_density_of_valence_states_at_300_K_per_cm3": 4.7e+19, "valence_top_at": "Γ", "distance_to_the_next_valence_band_eV": 0.0}, "ground_state": {"method": "r²SCAN+rVV10", "program": "dft", "energy_above_hull_meV_per_atom": 29, "magnetic_order": "none"}, "notes_on_the_results": {"notes": ["Two bands meet at the valence top, to within 5 meV.", "The gap of these bands, 0.42 eV, is well under HSE06's with spin–orbit coupling, 0.74, so their edges may be other states than the real ones, or have other shapes.", "The remaining notes are on the crystal's structure and ground state.", "The crystal lies 29 meV per atom above another structure of this formula, a measured one (COD 1536005) in space group P-43n.", "In r²SCAN+rVV10, a gap as narrow as this crystal's is often half the real one, or less."], "on_the_method": {"known_error": "These bands' gap is far from HSE06's, which our tests don't cover, and a light band's mass can then be off by a factor of two or more."}}, "run_times": {"this_property": ["r²SCAN+rVV10 single point with band energies, 6 runs (18 atoms, 54 k-points): from 13 s (bands at 18 k-points) to 61 s (bands at 320 k-points) on 16 vCPUs (AMD EPYC), summing to 3.7 min.", "r²SCAN+rVV10 single point with band energies (18 atoms, 54 k-points, bands at 1 k-point): 18 s on 4 vCPUs (AMD EPYC).", "BoltzTraP2, band interpolation and Boltzmann transport (18 atoms, 9 bands, 348 irreducible k-points): 6 s on 4 vCPUs (AMD EPYC).", "Together these used 61 vCPU-minutes."]}}